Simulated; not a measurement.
{"formula": "C10H8N14Zn", "space_group": "P-1", "property": "surface energy and band edges", "of": {"face": "(1 -1 0)", "termination": "N, with half a plane of H at 0.66 Å, N (out of CN) at 0.76 Å, CH (out of ZnC2H2N3) at 1.47 Å, N at 1.64 Å, 2 C (out of C2N) at 1.95 Å, N at 2.37 Å, N (out of C2N) at 2.87 Å, C at 3.01 Å, H at 3.11 Å, ZnCHN3 (out of ZnC2H2N3) at 3.42 Å, H at 3.69 Å, N at 3.84 Å, C (out of CN) at 4.00 Å, half a plane of H at 4.20 Å, HN4 at 4.37 Å, C at 4.60 Å, C at 4.69 Å and CH at 5.06 Å beneath it as cut"}, "method": {"name": "r²SCAN+rVV10 on a slab, with HSE06 for the band edges that are marked so", "program": "dft", "known_error": "In our tests on ten faces, ionisation energies were on average 0.4 eV off in HSE06 and 0.8 in r²SCAN, and up to 1.1 and 1.7 too low (MgO), and seven faces' affinities 0.3 and 0.4 eV off on average, and up to 0.9 and 1.2; the surface energy is untested."}, "notes": ["The band edges are the crystal's own, and leave out the face's states in the gap.", "Layers, chains or molecules can stay where the learned potential left them, with forces under the limit, so the outer atoms' moves are unsure.", "The cut isn't flat, but goes round some atoms.", "The cut breaks 1.7 Zn–N (2.15 Å) bonds per nm², for the two new faces together.", "The slab is bare and stoichiometric. A learned potential (PET-OMat) chose its cut and starting positions, from which r²SCAN+rVV10 relaxed it, with its middle held. A reconstruction may have been missed.", "The remaining notes are on the crystal's structure and ground state.", "r²SCAN makes azides too stable beside N₂. So an azide can seem stable though the real one would release energy by giving off N₂.", "The gap in r²SCAN+rVV10 is typically 20 to 30% too narrow, by our tests."], "caution": "Some of these results are doubtful; see the notes after them.", "structure": {"cell": {"a": 8.083, "b": 8.125, "c": 11.707, "alpha": 109.82, "beta": 90.24, "gamma": 99.67}, "sites": [["Zn", "2i", 0.2007, 0.0178, 0.4808], ["C", "2i", 0.1561, 0.0573, 0.1217], ["C", "2i", 0.1666, 0.0018, 0.2202], ["C", "2i", 0.1698, 0.2388, 0.1427], ["C", "2i", 0.1951, 0.3576, 0.2627], ["C", "2i", 0.2036, 0.2883, 0.3549], ["C", "2i", 0.2583, 0.7466, 0.5963], ["C", "2i", 0.2909, 0.0285, 0.7372], ["C", "2i", 0.3177, 0.6792, 0.6787], ["C", "2i", 0.3505, 0.9744, 0.8268], ["C", "2i", 0.3649, 0.7966, 0.797], ["N", "2i", 0.026, 0.1765, 0.5803], ["N", "2i", 0.0559, 0.2924, 0.6773], ["N", "2i", 0.0852, 0.4051, 0.7705], ["N", "2i", 0.1599, 0.2882, 0.0397], ["N", "2i", 0.1734, 0.4476, 0.0534], ["N", "2i", 0.1847, 0.5855, 0.0492], ["N", "2i", 0.1892, 0.1143, 0.3354], ["N", "2i", 0.2465, 0.918, 0.6231], ["N", "2i", 0.3466, 0.8274, 0.3639], ["N", "2i", 0.4089, 0.2387, 0.5658], ["N", "2i", 0.4279, 0.7479, 0.8901], ["N", "2i", 0.4419, 0.5919, 0.8681], ["N", "2i", 0.464, 0.4561, 0.8632], ["N", "2i", 0.469, 0.7959, 0.3998], ["H", "2i", 0.1386, 0.9615, 0.0302], ["H", "2i", 0.1586, 0.8623, 0.2069], ["H", "2i", 0.208, 0.5, 0.2833], ["H", "2i", 0.2235, 0.3741, 0.4494], ["H", "2i", 0.2189, 0.662, 0.5034], ["H", "2i", 0.2805, 0.1662, 0.7567], ["H", "2i", 0.3288, 0.5402, 0.6515], ["H", "2i", 0.388, 0.0683, 0.9174]], "relaxed_in": "r²SCAN+rVV10", "starting_structure": "a measured one from the Crystallography Open Database", "slab": {"atoms": 198, "thickness_A": 18.1, "surface_cell": {"a": 10.45, "b": 11.71, "gamma": 105.5}}}, "values": {"surface_energy_J_per_m2": null, "ionisation_energy_eV": 5.53, "electron_affinity_eV": 2.79, "ionisation_energy_hse06_eV": 6.05, "electron_affinity_hse06_eV": 2.35, "gap_at_face_eV": 2.53, "filled_surface_states_above_valence_top_eV": 0.21, "tensile_surface_stress_averaged_over_directions_N_per_m": 0.0, "outer_atoms_move_out_from_slab_middle_A": {"N": 0.23}}, "ground_state": {"method": "r²SCAN+rVV10", "program": "dft", "energy_above_hull_meV_per_atom": 377, "magnetic_order": "none"}, "notes_on_the_results": {"notes": ["Relaxed in a learned potential, the crystal would itself distort in this face's cell. That may have lowered the surface energy by up to 0.03 J/m², so it isn't given as a value. The slab's free planes may have distorted too, so its other values are less sure."]}, "run_times": {"this_property": ["The learned potential PET-OMat, first guess at the structure, which DFT may not use (66 atoms): 59 s on 4 vCPUs (AMD EPYC).", "The learned potential PET-OMat, screening and relaxations of candidate slabs, 6 runs: from 9 s (at most 128 atoms) to 37 min (at most 200 atoms, 12 faces) on 16 vCPUs, summing to 60 min.", "r²SCAN+rVV10 relaxation in a fixed cell, 6 runs (4 k-points, cell with vacuum): from 27 s (66 atoms, 6 steps) to 7.5 min (198 atoms, 18 steps) on 16 vCPUs (Intel Xeon), summing to 17 min.", "r²SCAN+rVV10 single point, 12 runs: from 10 s (66 atoms, 4 k-points, cell with vacuum) to 66 s (132 atoms, 4 k-points, cell with vacuum) on 16 vCPUs (Intel Xeon), summing to 7.9 min.", "r²SCAN+rVV10 single point with band energies, 5 runs: from 12 s (66 atoms, 12 k-points, bands at 1 k-point) to 3.1 min (198 atoms, 4 k-points, bands at 14 k-points, cell with vacuum) on 16 vCPUs (Intel Xeon), summing to 8.0 min.", "HSE06 single point with band energies (66 atoms, 12 k-points, bands at 1 k-point): 50 s on 32 vCPUs (Intel Xeon).", "HSE06 single point, 3 runs (4 k-points, cell with vacuum): from 68 s (66 atoms) to 5.3 min (132 atoms) on 16 vCPUs (Intel Xeon), summing to 9.0 min.", "Together these used 28 vCPU-hours.", "These runs were for 3 cuts of its faces together."]}}